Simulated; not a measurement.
{"formula": "AcH3F6", "space_group": "R3m", "property": "elastic stiffness", "method": {"name": "r²SCAN, from the stresses under strains of about 1% with the atoms relaxed, at 0 K", "program": "dft", "known_error": "In our tests of r²SCAN on semiconductors and insulators without moments, the bulk modulus was typically 6% from the measured one (167 crystals), and the shear modulus 4%, mostly too high (57)."}, "notes": ["The constants are the independent ones, in Voigt's notation, with x along a and y in the plane of a and b.", "The first three moduli are a polycrystal's, as Hill's means of Reuss's and Voigt's bounds, and they give the sound speeds and the Debye temperature. The hydrostatic bulk modulus is a single crystal's, in the limit of zero pressure. The minimum conductivity is Cahill's estimate of what vibrations alone would carry in the same solid fully disordered, at high temperature, and isn't the crystal's.", "An elastically stable crystal can still have unstable vibrations.", "The values leave out spin–orbit coupling.", "The remaining notes are on the crystal's structure and ground state.", "The gap of a halide in r²SCAN is typically 25 to 35% too narrow, by our tests."], "caution": "Some of these results are doubtful; see the notes after them.", "values": {"bulk_modulus_GPa": 54.1, "shear_modulus_GPa": 9.5, "young_modulus_GPa": 27.0, "poisson_ratio": 0.42, "elastically_stable": true, "elastic_constants_GPa": {"C11": 77.9, "C12": 36.0, "C13": 42.8, "C33": 91.5, "C44": 8.9, "C14": -12.2}, "density_g_per_cm3": 4.11, "hydrostatic_bulk_modulus_GPa": 53.8, "bulk_modulus_bounds_GPa": [53.8, 54.5], "shear_modulus_bounds_GPa": [2.9, 16.1], "universal_anisotropy_index": 23, "bulk_over_shear_modulus": 5.68, "young_moduli_along_x_y_z_GPa": [15.2, 15.2, 59.3], "linear_compressibilities_along_x_y_z_per_TPa": [7.21, 7.21, 4.19], "longitudinal_sound_speed_km_per_s": 4.03, "transverse_sound_speed_km_per_s": 1.52, "mean_sound_speed_km_per_s": 1.73, "debye_temperature_K": 214, "minimum_lattice_thermal_conductivity_W_per_m_K": 0.68}, "structure": {"cell": {"a": 10.907, "c": 4.05}, "sites": [["Ac", "3a", 0, 0, 0], ["H", "9b", 0.1494, 0.8506, 0.5749], ["F", "9b", 0.0841, 0.9159, 0.4975], ["F", "9b", 0.2006, 0.7994, 0.6634]], "relaxed_in": "r²SCAN", "starting_structure": "a calculated one from the Alexandria database"}, "ground_state": {"method": "r²SCAN", "program": "dft", "energy_above_hull_meV_per_atom": 68, "magnetic_order": "none"}, "notes_on_the_results": {"notes": ["The crystal is so anisotropic that its polycrystal's shear modulus, and what follows from that, is only a rough guide. The stiffness against a strain in the proportions ε₁ = 0.3, ε₂ = −0.3, ε₄ = 1 is so near zero that a small error could make the crystal unstable.", "With so soft a strain, the shear modulus, and all that follows from that, is rough.", "The remaining notes are on the crystal's structure and ground state.", "The crystal lies 68 meV per atom above another structure of this formula, one from our own calculations in space group Pm-3."]}, "run_times": {"this_property": ["r²SCAN relaxation in a fixed cell for the elastic constants, 4 runs (10 atoms, 175 k-points): from 36 s (6 steps) to 46 s (7 steps) on 16 vCPUs (Intel Xeon), summing to 2.7 min.", "r²SCAN relaxation in a fixed cell for the elastic constants (10 atoms, 175 k-points, 3 steps): 36 s on 4 vCPUs (Intel Xeon).", "Together these used 46 vCPU-minutes."]}}